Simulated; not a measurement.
{"formula": "CrRh5Ir2", "space_group": "I4/mmm", "property": "relaxed structure and formation energy", "method": {"name": "r²SCAN", "program": "dft", "known_error": "On magnetic metals in our tests, it missed measured formation enthalpies by 0.08 eV per atom and volumes by 2% on average. Its competing phases and elements may have used any of our builds. Put on one zero, their energies agreed within 0.13 meV per atom in nine of ten, but about one magnetic run in fifty ended in another state."}, "notes": ["A learned potential took the relaxation's first steps, and DFT finished it. No distortion of lower symmetry was looked for, except any that an order of spins or orbitals brings, so the crystal may be unstable against one.", "The values with spin–orbit coupling rest on a further run, with no atom moved and the spins started along c. All the others leave it out.", "The hull is built from a list of measured and predicted phases of these elements, in the same method. Most of those were relaxed by a learned potential and then loosely by DFT, which in a few left the potential's cell as it was.", "In our tests the cohesive energies of 22 transition metals missed by 0.4 eV per atom on average, and a compound carries its elements' errors in proportion.", "The states at the Fermi level are averaged over about 0.1 eV.", "A label such as Rh1 counts that element's sites, in the structure's order.", "The formation energy is relative to antiferromagnetic bcc Cr, fcc Rh and fcc Ir.", "Our list of phases has no other structure of this formula, so none was compared.", "r²SCAN puts the magnetic metals Cr, Fe and Co too low in energy beside many of their compounds, so one that has been made can seem unstable, most of all where that element is among its competing phases. In our tests, the formation energies of CoSb, Co₂P, Zr₂Co, HfCo₂, FeGe, FeSi and Cr₃Si lay about 0.1 to 0.2 eV per atom above measured ones, but those of Pt's alloys with Cr or Fe (CrPt₃, FePt, FePt₃ and Fe₃Pt) lay about as far below.", "r²SCAN can give a metal moments that are too large, or that the real one lacks, and can choose the wrong order."], "caution": "Some of these results are doubtful; see the notes after them.", "values": {"formation_energy_eV_per_atom": -0.076, "energy_above_hull_meV_per_atom": 33, "cohesive_energy_eV_per_atom": 5.69, "band_gap_eV": 0.0, "states_at_fermi_level_per_eV_per_atom": 0.95, "unenhanced_sommerfeld_coefficient_mJ_per_K2_per_mol_of_atoms": 2.25, "density_g_per_cm3": 14.33, "volume_Å3_per_atom": 13.78, "magnetic_order": "ferromagnetic", "kind_of_order_is_decided_in_this_method": false, "net_moment_μB_per_formula_unit": 1.6, "formation_energy_with_spin_orbit_eV_per_atom": -0.083, "band_gap_with_spin_orbit_eV": 0.0, "states_at_fermi_level_with_spin_orbit_per_eV_per_atom": 0.94, "dimensions_of_bonding": 3, "is_polar": false, "nearest_neighbours_Å": {"Cr–Rh": 2.68, "Rh–Ir": 2.68}, "neighbours": {"Cr": "12 Rh (4 at 2.68 and 8 at 2.69 Å) [cuboctahedron]", "Rh1": "4 Cr at 2.68 Å and 8 Rh at 2.69 Å [cuboctahedron]", "Rh2": "4 Ir (2 at 2.68 and 2 at 2.72 Å), 6 Rh (4 at 2.68 and 2 at 2.69 Å) and 2 Cr at 2.69 Å [cuboctahedron]", "Ir": "8 Rh (4 at 2.68 and 4 at 2.72 Å) and 4 Ir at 2.69 Å [cuboctahedron]"}, "shortest_distances_of_other_pairs_Å": {"Cr–Cr": 3.8, "Cr–Ir": 3.85}, "lowest_mixture_of_other_formulas": [{"formula": "Rh", "share_of_atoms": 0.5}, {"formula": "CrIr3", "space_group": "Pm-3m", "share_of_atoms": 0.333, "formation_energy_eV_per_atom": -0.249, "structure_is_from": "the Materials Project"}, {"formula": "CrRh3", "space_group": "Pm-3m", "share_of_atoms": 0.167, "formation_energy_eV_per_atom": -0.155, "structure_is_from": "the Materials Project"}], "energy_above_that_mixture_meV_per_atom": 33}, "structure": {"cell": {"a": 3.797, "c": 15.289}, "sites": [["Cr", "2a", 0, 0, 0], ["Rh", "2b", 0, 0, 0.5], ["Rh", "8g", 0, 0.5, 0.1247], ["Ir", "4e", 0, 0, 0.2519]], "relaxed_in": "r²SCAN", "before_relaxation": {"source": "a calculated one from the Alexandria database", "space_group": "I4/mmm", "cell": {"a": 3.827, "c": 15.363}, "sites": [["Cr", "2a", 0, 0, 0], ["Rh", "2b", 0, 0, 0.5], ["Rh", "8g", 0, 0.5, 0.1235], ["Ir", "4e", 0, 0, 0.2525]]}}, "notes_on_the_results": {"notes": ["The magnetic order is undecided, since the lowest states are too close to rank with confidence."]}, "run_times": {"relaxation_and_ground_state": ["The learned potential PET-OMat, first guess at the structure, which DFT may not use (8 atoms): 9 s on 4 vCPUs (AMD EPYC).", "r²SCAN single point, 8 runs: from 8 s (8 atoms, 72 k-points, spin-polarised) to 30 s (8 atoms, 784 k-points, spin-polarised) on 4 vCPUs (AMD EPYC), summing to 2.6 min.", "r²SCAN single point, 3 runs (16 atoms, spin-polarised): from 12 s (200 k-points, light settings) to 19 s (288 k-points, light settings) on 16 vCPUs (AMD EPYC), summing to 48 s.", "r²SCAN relaxation, 4 runs (spin-polarised): from 12 s (8 atoms, 400 k-points, 6 steps) to 25 s (16 atoms, 392 k-points, 3 steps) on 16 vCPUs (AMD EPYC), summing to 69 s.", "r²SCAN relaxation, 2 runs (16 atoms, spin-polarised, 4 steps): 2.2 min (196 k-points) and 5.4 min (392 k-points) on 16 vCPUs (AMD EPYC).", "r²SCAN single point, 2 runs (16 atoms, 392 k-points, spin-polarised): 1.8 to 4.1 min each on 16 vCPUs (AMD EPYC).", "r²SCAN single point with band energies (8 atoms, 784 k-points, bands at 172 k-points, spin-polarised): 16 s on 16 vCPUs (AMD EPYC).", "r²SCAN single point with density of states (8 atoms, 243 k-points, 1,944-point k-mesh for the density of states, spin-polarised): 13 s on 16 vCPUs (AMD EPYC).", "r²SCAN+SOC single point with density of states (8 atoms, 243 k-points, 1,944-point k-mesh for the density of states): 28 s on 16 vCPUs (AMD EPYC).", "Together these used 4.5 vCPU-hours."]}}